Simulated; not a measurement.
{"formula": "K2Hg3Ta2S8", "space_group": "C2", "property": "orbital make-up of the electronic states", "method": {"name": "r²SCAN+rVV10, with Löwdin's projections of the states", "program": "our DFT code", "known_error": "In our tests on 61 crystals, our DFT code and VASP agreed within 0.05 eV on a centre and 1 point on a share nine times in ten, but another choice of orbitals often changes a share by 10 to 60% of itself, and typically moves a centre by 0.1 eV, or by 0.3 for an early metal's d and 0.7 for a metal's p."}, "notes": ["Our DFT code projects the states on free atoms' orbitals, made orthogonal by Löwdin's method, and our own script averages over energy, so counts and shares are approximate.", "A shell's centre is the mean energy of the middle 80% of its filled states, over all its element's atoms, and its marks are the means around their 10% and 90% points. Its count includes its share of the bonds, so a formally empty shell has one too.", "Energies are from the valence-band top, and states are counted down to −17 eV. A shell may have gaps between its marks, so its centre is a mean and needn't be a level. Weight in a distant band can pull a mark far out, and the centre too.", "The shares of the highest filled and the lowest empty state are means over any states that are degenerate with them. Those within 0.3 eV can differ, since a flatter band nearby can outweigh that state.", "These states are calculated without spin–orbit coupling, which would split Hg 5d and Ta 5d.", "The remaining notes are on the crystal's structure and ground state.", "The gap in r²SCAN+rVV10 is typically 20 to 30% too narrow, by our tests."], "caution": "Some of these results are doubtful; see the notes after them.", "values": {"filled_shells": {"K 3p": {"electrons_per_atom": 6.0, "centre_eV": -13.14, "lower_mark_eV": -13.2, "upper_mark_eV": -12.8}, "Hg 5d": {"electrons_per_atom": 9.9, "centre_eV": -6.26, "lower_mark_eV": -7.0, "upper_mark_eV": -4.9}, "Ta 5d": {"electrons_per_atom": 3.6, "centre_eV": null, "lower_mark_eV": null, "upper_mark_eV": -1.6}, "S 3p": {"electrons_per_atom": 4.7, "centre_eV": -2.22, "lower_mark_eV": -4.4, "upper_mark_eV": -0.8}}, "shares_within_0.3_eV_of_the_valence_band_top_percent": {"S 3p": 52, "Ta 5d": 10, "Hg 5d": 3, "the rest": 36}, "shares_within_0.3_eV_of_the_conduction_band_bottom_percent": {"Ta 5d": 38, "S 3p": 18, "Hg 5d": 1, "the rest": 43}, "shares_of_the_highest_filled_state_percent": {"S 3p": 49, "Ta 5d": 17, "Hg 5d": 3, "the rest": 32}, "shares_of_the_lowest_empty_state_percent": {"Ta 5d": 38, "S 3p": 15, "Hg 5d": 1, "the rest": 46}}, "structure": {"cell": {"a": 10.066, "b": 8.163, "c": 10.116, "beta": 105.17}, "sites": [["K", "4c", 0.2178, 0, 0.7313], ["Hg", "2a", 0, 0.3406, 0], ["Hg", "2a", 0, 0.6667, 0], ["Hg", "2b", 0, 0.5499, 0.5], ["Ta", "4c", 0.2443, 0.996, 0.2529], ["S", "4c", 0.0602, 0.8284, 0.2301], ["S", "4c", 0.0582, 0.347, 0.7188], ["S", "4c", 0.2176, 0.1453, 0.0583], ["S", "4c", 0.2381, 0.6662, 0.5604]], "relaxed_in": "r²SCAN+rVV10", "starting_structure": "a calculated one from the Open Quantum Materials Database"}, "ground_state": {"method": "r²SCAN+rVV10", "program": "our DFT code", "energy_above_hull_meV_per_atom": 72, "magnetic_order": "none"}, "notes_on_the_results": {"notes": ["Part of Ta 5d lies far down, among the s bands, which pull its lower mark down to −9.5 eV, and can pull its centre too, which comes out at −3.16 eV, so neither is given as a value.", "The highest energy at which K 3p holds most of the states is −13.05 eV, with no empty range between that and the next filled states.", "The rest of the states lies in shells that aren't named, such as most elements' outer s, or in no orbital, as between the atoms. At the conduction-band bottom it is so large that the named shells are a poor description. Most metals' empty p shells aren't projected on, so their neighbours' counts and shares take in part of that weight.", "The remaining notes are on the crystal's structure and ground state.", "The crystal's relaxation moved far from the starting structure."]}, "run_times": {"this_property": ["Our DFT code, r²SCAN+rVV10 single point with density of states (15 atoms, 48 k-points, 486-point k-mesh for the density of states): 80 s on 16 vCPUs (Intel Xeon)."]}}